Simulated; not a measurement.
{"formula": "SrLaGaO4", "space_group": "I4mm", "property": "refractive index and optical absorption", "method": {"name": "r²SCAN by independent particles, moved to HSE06's gap, without excitons, local fields, phonons or spin–orbit coupling", "program": "dft", "known_error": "In our tests on 54 crystals with direct gaps over 1.2 eV, it missed the refractive index measured below the gap by 3% on average, while Abbe numbers were about a quarter too high, and absorption near the edge was often only half the measured."}, "notes": ["r²SCAN misplaces the f levels of La, so the transitions from or to them are unreliable.", "Coordinates of k are in the reciprocal axes of the conventional cell.", "The remaining notes are on the crystal's structure and ground state.", "The gap in r²SCAN is typically 20 to 30% too narrow, by our tests."], "structure": {"cell": {"a": 3.849, "c": 12.575}, "sites": [["Sr", "2a", 0, 0, 0], ["La", "2a", 0, 0, 0.2836], ["Ga", "2a", 0, 0, 0.6353], ["O", "2a", 0, 0, 0.4739], ["O", "2a", 0, 0, 0.8068], ["O", "4b", 0, 0.5, 0.147]], "relaxed_in": "r²SCAN", "starting_structure": "a calculated one from the Materials Project"}, "values": {"refractive_index_at_long_wavelengths": 1.98, "electronic_permittivity": 3.91, "refractive_index_at_589_nm": 2.01, "refractive_index_at_589_nm_by_polarisation": {"across c": 2.0, "along c": 2.04}, "birefringence_at_long_wavelengths": 0.038, "birefringence_at_589_nm": 0.039, "abbe_number": 42, "onset_of_direct_absorption_at_1_per_μm_eV": 5.36, "onset_above_band_gap_eV": 0.58, "onset_of_direct_absorption_at_10_per_μm_eV": 6.29, "direct_absorption_at_589_nm_per_μm": 0, "efficiency_of_an_ideal_solar_cell_0.5_μm_thick_by_direct_absorption_percent": 0.0}, "measured": ["Measured on LaSrGaO4 (tetragonal K2NiF4 type, I4/mmm): electronic permittivity 4.05 (single crystal, along c, 10 K, far-infrared reflectance).", "Measured on LaSrGaO4 (tetragonal, I4/mmm): electronic permittivity 4.54 (along a, infrared reflectance).", "Measured on SrLaGaO4 (alloy, I4/mmm): refractive index 2.053 (along c, ellipsometry at 488 nm).", "Measured on SrLaGaO4 (alloy, I4/mmm): refractive index 2.0189 (in the basal plane, ellipsometry at 488 nm)."], "ground_state": {"method": "r²SCAN", "program": "dft", "energy_above_hull_meV_per_atom": 0, "magnetic_order": "none"}, "notes_on_the_results": {"notes": ["Every transition is moved up by 1.04 eV, which makes the least direct gap 5.03 eV, as in HSE06. The band gap in HSE06 is 4.78 eV, and without phonons nothing is absorbed between the two.", "The transition across r²SCAN's least direct gap, at the zone-boundary point k = (0, 0, 1), is weak: its Kane energy 2|p|²/m is 0.42 eV, as a mean over polarisations (0.63 across c and 0.00 along c). That is summed over the 2 transitions within about 0.03 eV of the lowest. The first transition at that point whose mean Kane energy is 1 eV or more lies 1.25 eV higher.", "Direct absorption that is under 1 per μm, but can still matter in a thick piece, begins at the least direct gap of 5.03 eV.", "Some polarisation reaches 1 per μm at 5.17 eV, and at 6.03 eV all of them do, a spread of 0.86 eV. By axis, it is first reached at 5.17 eV across c and 6.03 eV along c.", "Up to 12 eV, the mean ε₂, smoothed, has peaks of 4.3 at 6.7 eV and 6.1 at 9.4 eV.", "The onsets share the error of HSE06's gap. In our tests on crystals other than halides to which it gave 4 to 6 eV, HSE06 missed 14 measured band gaps by 0.4 eV on average, nearly always too narrow, and 28 edges of absorption by as much, either way."]}, "run_times": {"this_property": ["HSE06 single point with band energies (7 atoms, 75 k-points, bands at 6 k-points): 12 s on 16 vCPUs (AMD EPYC).", "r²SCAN single point with independent-particle optics, 2 runs (7 atoms, 200 k-points): 11 s (1 k-point for the optics, 30 empty bands) and 86 s (39 empty bands) on 4 vCPUs (AMD EPYC).", "Together these used 9.7 vCPU-minutes."]}}